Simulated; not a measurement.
{"material": "amorphous SiO₂/largely crystalline HfO₂ with an oxide layer of 50% Ba and 50% Po", "family": "dipole layers between amorphous silica and largely crystalline hafnia", "design": {"dopant": "Ba", "codopant": "Po", "share": 50}, "added_cations_1e14_per_cm2": {"Ba": 3.63, "Po": 3.63}, "method": "Learned potentials made this structure. NEP89 quenched the two films, and PET-MAD relaxed them, and then, with every mass set to 25 u, melted the middle of the stack at 5000 K, held it at 3200 K for 4.5 ps, cooled it to 1400 K in 9 ps and then to 100 K, and relaxed it. r²SCAN at 500 eV (PAW, Γ point, dipole correction) then relaxed it for up to 12 steps, towards 0.12 eV/Å. Atoms tagged 0 stayed where the potentials put them, and those tagged 2 moved as one body. The undoped stacks' and crystalline oxides' values were calculated beforehand in the DFT code, with the same PAW files. A threshold shift is the vacuum step of a blank, which is the same stack with a layer of HfO₂, less this stack's.", "check_against_measurements": "This method missed its check: for six elements, differences between mean shifts were 0.32 V off, where 0.25 was allowed and predicting no change gives 0.44. That supports a large change's direction, and not its size. The other quantities are unchecked. No measured shift was compared for Ba. No measured shift was compared for Po.", "limits": "There is no silicon channel, gate metal or fixed charge, and the layer was put at the interface by hand. The potentials have no explicit long-range electrostatics. PET-MAD's energies favour large dipoles more than r²SCAN's do, so it probably exaggerates differences between layers. The slab's free faces can set its gap. The melt's height is fixed by an assumed volume for each oxide, which the added thickness mostly repeats.", "note": "This is one small glass. Its step scatters from glass to glass by 0.6 to 1.2 V, depending on the layer, so only the mean of many is a prediction. A state's shares are as the DFT code divides it among the atoms, and another division would give other shares.", "zero_of_the_shifts": "The blank only adds HfO₂ to HfO₂, which should shift nothing, yet its vacuum step lies 0.26 ± 0.05 V from that of the stack with no layer, for an unknown cause. So the zero of these shifts is unsure by about that much, and those from the blank were mostly more negative than the measured ones.", "threshold_shift_of_all_cells_V": {"mean": -1.152, "standard_error": 0.073, "cells": 127, "mean_from_the_stack_with_no_layer": -0.888}, "r2SCAN": {"vacuum_step_hafnia_less_silica_eV": -0.617, "slab_gap_eV": 2.966, "highest_filled_state_shares": {"Si": 0.0, "O": 0.95, "Hf": 0.05, "Po": 0.0, "Ba": 0.0}, "lowest_empty_state_shares": {"Si": 0.04, "O": 0.53, "Hf": 0.01, "Po": 0.41, "Ba": 0.01}, "threshold_shift_V": -0.927, "largest_force_left_eV_per_angstrom": 0.077, "dopants": {"Ba": {"effective_coordination_number": 5.54, "oxygen_bond_angstrom": 2.762, "share_of_its_oxygens_on_Si": 0.3, "share_of_its_oxygens_on_Hf": 0.75}, "Po": {"effective_coordination_number": 4.71, "oxygen_bond_angstrom": 2.155, "share_of_its_oxygens_on_Si": 0.53, "share_of_its_oxygens_on_Hf": 0.47}}, "Si_O_Si_bridges": 41, "oxygens_on_one_Si": 14, "O_O_bonds": 0}, "structure_from_the_learned_potentials": {"cell_angstrom": [10.5, 10.5, 30.0], "elements": "Si O Si Si Si O O O O Si O O Si O O O O O Si O O Si O O Si Si O Si O Si O O O O Si O O Si O Si O O O Si Si O Si Si Si O Si O O O Si O O O O O O O O Si O O O O O Si O O Hf O Hf O O O O O O Hf O O O Hf Hf O Hf O O Hf Hf Hf O O Hf O Hf O O Hf Hf Hf O Hf O O O Hf O O Hf Hf Hf O O O O O O Hf O O Hf O O O O O O O O O O Hf O O Hf Hf O O O O O Po O Ba Ba Po O Ba O O O O O Ba Po O O O Po O", "tags": "00001001110001000001110011011001110110111000011011000011100110111100100022121212221221212222211121112112212222112212212112211122222111111211111111111111111111111111", "positions_angstrom": [[8.664, 9.329, 6.435], [10.185, 8.838, 6.374], [7.684, 6.596, 6.288], [7.259, 2.282, 8.714], [7.215, 7.621, 11.733], [2.057, 10.131, 6.356], [5.978, 1.662, 7.92], [3.267, 6.14, 12.231], [2.501, 5.2, 17.18], [2.827, 2.371, 9.263], [9.453, 3.037, 5.441], [3.985, 9.291, 7.831], [4.941, 5.082, 6.461], [10.122, 10.24, 9.765], [10.035, 4.465, 7.69], [1.264, 8.725, 8.42], [8.048, 9.364, 7.955], [1.68, 3.224, 8.487], [7.469, 8.053, 8.755], [9.814, 5.867, 13.656], [3.727, 7.318, 9.888], [8.518, 5.186, 12.929], [6.226, 5.941, 5.945], [8.746, 0.332, 5.825], [5.288, 4.372, 9.365], [4.403, 6.578, 11.186], [8.416, 2.32, 7.599], [9.332, 0.919, 10.569], [4.142, 3.259, 9.496], [5.539, 1.998, 6.375], [4.389, 0.881, 6.104], [5.948, 3.086, 15.239], [7.839, 6.147, 11.827], [7.905, 1.371, 9.893], [3.386, 0.126, 7.146], [2.759, 1.647, 10.732], [0.388, 4.767, 10.162], [2.026, 5.938, 6.309], [7.679, 8.465, 13.008], [0.947, 8.686, 14.993], [6.761, 3.708, 9.294], [6.88, 1.986, 5.452], [7.811, 8.13, 5.687], [4.512, 8.522, 9.133], [0.859, 4.606, 8.604], [10.35, 2.206, 10.591], [3.301, 0.079, 11.061], [1.22, 8.806, 6.798], [0.032, 3.615, 11.357], [5.192, 5.23, 10.721], [9.922, 4.499, 6.061], [8.8, 5.603, 5.666], [1.813, 5.718, 7.91], [5.887, 7.891, 8.614], [6.524, 4.612, 15.41], [1.244, 3.836, 12.397], [5.579, 7.545, 11.769], [4.932, 5.23, 8.065], [3.539, 5.602, 5.843], [0.286, 7.792, 10.797], [3.769, 0.387, 12.571], [0.9, 5.006, 5.545], [4.491, 9.8, 10.227], [0.77, 9.095, 9.94], [7.775, 8.208, 10.323], [7.378, 4.795, 13.999], [4.967, 3.49, 6.151], [1.839, 7.519, 6.056], [1.006, 8.114, 16.51], [8.409, 1.913, 6.028], [7.998, 6.759, 7.903], [3.024, 1.074, 8.389], [6.147, 5.18, 23.033], [7.259, 3.43, 22.742], [6.634, 1.577, 19.106], [9.98, 10.428, 22.545], [1.933, 9.966, 14.857], [7.589, 1.681, 24.556], [7.584, 4.996, 16.576], [4.78, 1.678, 24.508], [9.979, 3.423, 22.541], [3.483, 10.427, 24.131], [4.28, 8.328, 16.202], [2.011, 10.427, 22.74], [7.26, 10.432, 22.743], [4.029, 6.515, 16.929], [0.895, 1.677, 23.022], [0.887, 3.756, 18.818], [0.897, 8.678, 23.024], [2.338, 8.678, 24.554], [2.338, 1.68, 24.548], [8.735, 3.428, 24.13], [0.897, 5.176, 23.023], [10.245, 3.318, 20.391], [8.935, 8.534, 20.679], [9.914, 8.945, 14.57], [6.148, 8.682, 23.031], [8.087, 6.678, 18.893], [1.854, 5.513, 19.14], [7.76, 10.471, 19.326], [4.731, 10.43, 22.548], [4.579, 7.148, 20.448], [1.302, 8.692, 18.416], [8.734, 10.43, 24.131], [7.591, 5.179, 24.559], [6.19, 1.259, 16.04], [10.032, 1.678, 24.501], [4.781, 5.179, 24.507], [2.009, 6.928, 22.741], [6.144, 1.681, 23.032], [5.513, 0.569, 17.792], [5.38, 6.429, 18.453], [3.483, 6.927, 24.133], [3.481, 3.428, 24.132], [2.678, 10.422, 20.634], [9.978, 6.926, 22.541], [4.781, 8.677, 24.504], [3.359, 5.15, 20.354], [2.338, 5.177, 24.553], [4.118, 0.982, 15.393], [5.158, 3.208, 18.7], [8.737, 6.928, 24.132], [7.591, 8.684, 24.558], [0.64, 1.498, 20.939], [9.259, 1.237, 17.463], [5.192, 5.537, 15.591], [4.73, 6.928, 22.548], [10.033, 5.176, 24.498], [4.73, 3.428, 22.549], [2.01, 3.429, 22.736], [10.033, 8.673, 24.5], [9.016, 2.022, 19.465], [3.25, 1.846, 20.309], [8.703, 4.697, 20.329], [6.045, 8.319, 20.806], [9.575, 10.345, 20.369], [1.6, 7.514, 13.999], [7.259, 6.931, 22.748], [4.418, 3.39, 20.517], [9.463, 6.662, 20.438], [5.908, 5.209, 20.817], [0.92, 9.241, 20.595], [0.018, 2.307, 16.531], [10.264, 10.154, 18.377], [8.073, 0.177, 16.181], [6.994, 4.972, 18.912], [0.636, 5.248, 20.932], [3.623, 2.984, 13.048], [10.24, 4.881, 16.249], [4.029, 9.665, 14.476], [7.49, 2.305, 17.395], [2.678, 2.001, 17.498], [9.089, 3.93, 12.056], [2.946, 7.318, 18.679], [9.078, 0.437, 12.07], [0.33, 6.907, 18.965], [6.211, 10.376, 14.475], [6.855, 8.665, 17.925], [1.067, 6.462, 12.315], [1.99, 9.669, 10.845], [2.543, 10.212, 18.654], [6.011, 1.982, 20.943], [8.35, 10.161, 13.897], [3.431, 8.677, 20.929]]}, "structure_after_r2SCAN": {"cell_angstrom": [10.5, 10.5, 30.0], "elements": "Si O Si Si Si O O O O Si O O Si O O O O O Si O O Si O O Si Si O Si O Si O O O O Si O O Si O Si O O O Si Si O Si Si Si O Si O O O Si O O O O O O O O Si O O O O O Si O O Hf O Hf O O O O O O Hf O O O Hf Hf O Hf O O Hf Hf Hf O O Hf O Hf O O Hf Hf Hf O Hf O O O Hf O O Hf Hf Hf O O O O O O Hf O O Hf O O O O O O O O O O Hf O O Hf Hf O O O O O Po O Ba Ba Po O Ba O O O O O Ba Po O O O Po O", "tags": "00001001110001000001110011011001110110111000011011000011100110111100100022121212221221212222211121112112212222112212212112211122222111111211111111111111111111111111", "positions_angstrom": [[8.664, 9.329, 6.435], [10.185, 8.838, 6.374], [7.684, 6.596, 6.288], [7.259, 2.282, 8.714], [7.205, 7.583, 11.694], [2.057, 10.131, 6.356], [5.978, 1.662, 7.92], [3.242, 6.156, 12.204], [2.385, 5.174, 16.958], [2.827, 2.373, 9.26], [9.453, 3.037, 5.441], [3.985, 9.291, 7.831], [4.941, 5.082, 6.461], [10.122, 10.251, 9.742], [10.035, 4.465, 7.69], [1.264, 8.725, 8.42], [8.048, 9.364, 7.955], [1.68, 3.224, 8.487], [7.469, 8.053, 8.755], [9.786, 5.898, 13.516], [3.714, 7.317, 9.87], [8.494, 5.191, 12.812], [6.226, 5.941, 5.945], [8.746, 0.332, 5.825], [5.285, 4.364, 9.359], [4.386, 6.566, 11.168], [8.416, 2.32, 7.599], [9.343, 0.932, 10.553], [4.156, 3.238, 9.463], [5.539, 1.998, 6.375], [4.389, 0.881, 6.104], [5.908, 3.063, 15.004], [7.828, 6.102, 11.66], [7.904, 1.376, 9.89], [3.386, 0.126, 7.146], [2.751, 1.658, 10.725], [0.393, 4.778, 10.155], [2.026, 5.938, 6.309], [7.695, 8.34, 13.008], [0.953, 8.697, 14.902], [6.764, 3.711, 9.286], [6.88, 1.986, 5.452], [7.811, 8.13, 5.687], [4.512, 8.522, 9.133], [0.859, 4.606, 8.604], [10.37, 2.213, 10.548], [3.299, 0.09, 11.035], [1.22, 8.806, 6.798], [0.033, 3.611, 11.338], [5.168, 5.217, 10.708], [9.922, 4.499, 6.061], [8.8, 5.603, 5.666], [1.813, 5.718, 7.91], [5.887, 7.891, 8.614], [6.428, 4.603, 15.236], [1.224, 3.862, 12.389], [5.569, 7.53, 11.739], [4.932, 5.23, 8.065], [3.539, 5.602, 5.843], [0.279, 7.81, 10.797], [3.782, 0.373, 12.533], [0.9, 5.006, 5.545], [4.494, 9.804, 10.214], [0.761, 9.101, 9.935], [7.766, 8.25, 10.317], [7.337, 4.85, 13.873], [4.967, 3.49, 6.151], [1.839, 7.519, 6.056], [1.0, 8.103, 16.402], [8.409, 1.913, 6.028], [7.998, 6.759, 7.903], [3.024, 1.074, 8.389], [6.028, 5.124, 22.852], [7.14, 3.374, 22.562], [6.658, 1.571, 18.94], [9.861, 10.371, 22.364], [1.92, 9.992, 14.782], [7.47, 1.625, 24.376], [7.439, 4.968, 16.444], [4.661, 1.621, 24.328], [9.86, 3.367, 22.36], [3.364, 10.371, 23.951], [4.228, 8.312, 16.087], [1.891, 10.37, 22.559], [7.141, 10.376, 22.562], [3.926, 6.479, 16.758], [0.776, 1.621, 22.841], [0.746, 3.726, 18.597], [0.778, 8.621, 22.844], [2.219, 8.622, 24.373], [2.219, 1.624, 24.367], [8.616, 3.371, 23.949], [0.778, 5.12, 22.842], [10.131, 3.301, 20.216], [8.912, 8.503, 20.487], [9.931, 8.946, 14.448], [6.029, 8.625, 22.85], [8.046, 6.63, 18.674], [1.752, 5.454, 18.948], [7.74, 10.448, 19.183], [4.612, 10.374, 22.368], [4.484, 7.046, 20.267], [1.268, 8.669, 18.322], [8.615, 10.373, 23.951], [7.472, 5.122, 24.378], [6.174, 1.243, 15.882], [9.913, 1.622, 24.32], [4.662, 5.122, 24.326], [1.89, 6.871, 22.56], [6.025, 1.624, 22.851], [5.522, 0.559, 17.626], [5.293, 6.349, 18.242], [3.364, 6.87, 23.952], [3.362, 3.371, 23.951], [2.698, 10.344, 20.528], [9.858, 6.87, 22.36], [4.662, 8.621, 24.323], [3.257, 5.043, 20.133], [2.219, 5.121, 24.372], [4.099, 0.996, 15.277], [5.171, 3.196, 18.524], [8.618, 6.871, 23.952], [7.472, 8.627, 24.377], [0.501, 1.476, 20.754], [9.256, 1.224, 17.263], [5.066, 5.49, 15.383], [4.611, 6.872, 22.367], [9.914, 5.119, 24.317], [4.611, 3.371, 22.368], [1.891, 3.373, 22.555], [9.914, 8.616, 24.32], [8.904, 2.057, 19.228], [3.184, 1.799, 20.125], [8.588, 4.662, 20.18], [5.949, 8.233, 20.551], [9.544, 10.317, 20.201], [1.619, 7.544, 13.901], [7.14, 6.875, 22.567], [4.371, 3.335, 20.332], [9.375, 6.622, 20.249], [5.808, 5.151, 20.639], [0.888, 9.232, 20.421], [-0.016, 2.258, 16.265], [10.289, 10.199, 18.211], [8.086, 0.138, 16.002], [6.911, 4.95, 18.718], [0.549, 5.198, 20.738], [3.604, 2.922, 13.16], [10.145, 4.839, 16.131], [4.003, 9.653, 14.407], [7.473, 2.29, 17.162], [2.61, 1.89, 17.402], [9.074, 3.895, 12.009], [2.884, 7.238, 18.522], [9.087, 0.48, 12.055], [0.267, 6.883, 18.807], [6.179, 10.289, 14.399], [6.746, 8.637, 17.853], [1.064, 6.468, 12.264], [1.989, 9.677, 10.827], [2.597, 10.111, 18.537], [5.948, 1.921, 20.753], [8.342, 10.091, 13.819], [3.337, 8.56, 20.798]]}, "run_times": ["melt and quench of 2 cells with the learned potential PET-MAD, 64 runs (164 atoms): 2,503 to 6,316 s each on 4 vCPUs (AMD EPYC, Intel Xeon).", "r²SCAN relaxation, 127 runs (164 atoms): 469 to 2,619 s each on 16 vCPUs (AMD EPYC, Intel Xeon).", "HSE06 single point, 4 runs (164 atoms): 750 to 1,124 s each on 16 vCPUs (AMD EPYC, Intel Xeon)."]}